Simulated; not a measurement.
{"formula": "Rh3AuZn4", "space_group": "Pmmm", "property": "Mössbauer parameters", "of": {"nucleus": "197Au"}, "method": {"name": "r²SCAN", "program": "dft", "known_error": "Those of linear gold(I) were 11 to 38% too small, and those of square-planar gold(III) up to 1.9 mm/s off, most of all where the measured one is near zero."}, "notes": ["Spin–orbit coupling is left out, which can move the gradients at and beside Au. In our tests it moved some heavy elements' by next to nothing, and Bi's in Bi₂Se₃ by over half."], "structure": {"cell": {"a": 3.117, "b": 4.202, "c": 8.41}, "sites": [["Rh", "1a", 0, 0, 0], ["Rh", "2r", 0, 0.5, 0.2542], ["Au", "1c", 0, 0, 0.5], ["Zn", "1f", 0.5, 0.5, 0], ["Zn", "1h", 0.5, 0.5, 0.5], ["Zn", "2s", 0.5, 0, 0.2382]], "relaxed_in": "r²SCAN", "starting_structure": "a calculated one from the Alexandria database"}, "values": {"sites": {"Au": {"isomer_shift_mm_per_s": null, "quadrupole_splitting_mm_per_s": 2.35, "Vzz_1e21_V_per_m2": 21.9, "asymmetry": 0.27, "Vzz_axis": "along a"}}}, "ground_state": {"method": "r²SCAN", "program": "dft", "energy_above_hull_meV_per_atom": 7, "magnetic_order": "none"}, "notes_on_the_results": {"notes": ["The parameters are for atoms at rest. Velocities are for the γ ray of 77.3 keV. The splitting has the sign of eQVzz, for the ground level's tabulated quadrupole moment Q of +547 mb (Stone, IAEA, INDC(NDS)-0833, 2021).", "At Au the isomer shift comes out as +2.09 mm/s.", "By Löwdin's projections in the DFT code, Au's d orbitals hold 9.76 electrons, and dxy + dx²−y² − (dxz + dyz)/2 − dz² is −0.03, with z along the axis of Vzz. These counts move charge from anions to cations, so they compare only between sites with like neighbours, and to about 0.03 electron. A positive imbalance makes Vzz more positive, but uneven p orbitals, which aren't counted, often outweigh it.", "The isomer shift is against a source in Pt, from the density at the nucleus by a straight line that is fitted to the measured shifts of 12 sites. It misses those by nearly a fifth of their range, so the shift isn't given as a value."]}, "run_times": {"this_property": ["r²SCAN single point with electric field gradients (8 atoms, 3,458 k-points): 2.2 min on 4 vCPUs (Intel Xeon).", "r²SCAN single point with electric field gradients on a coarser k-mesh as a check (8 atoms, 1,650 k-points): 77 s on 4 vCPUs (Intel Xeon).", "r²SCAN single point (8 atoms, 792 k-points): 34 s on 4 vCPUs (AMD EPYC).", "Together these used 16 vCPU-minutes."]}}